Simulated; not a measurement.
{"formula": "RbLaCdCl6", "space_group": "P-31c", "property": "refractive index and optical absorption", "method": {"name": "r²SCAN+rVV10 by independent particles, moved to HSE06's gap, without excitons, local fields, phonons or spin–orbit coupling", "program": "dft", "known_error": "In our tests on 54 crystals with direct gaps over 1.2 eV, it missed the refractive index measured below the gap by 3% on average, while Abbe numbers were about a quarter too high, and absorption near the edge was often only half the measured."}, "notes": ["r²SCAN+rVV10 misplaces the f levels of La, so the transitions from or to them are unreliable.", "The onsets rest on HSE06's gap, which is too narrow in such halides, and leave out excitons, which lower a real edge and so take back part of that error. In our tests on five, that gap lay from 1.5 eV under the measured edge of absorption to 0.3 above it.", "The remaining notes are on the crystal's structure and ground state.", "The gap of a halide in r²SCAN+rVV10 is typically 25 to 35% too narrow, by our tests."], "structure": {"cell": {"a": 7.09, "c": 13.617}, "sites": [["Rb", "2b", 0, 0, 0], ["La", "2c", "1/3", "2/3", 0.25], ["Cd", "2d", "2/3", "1/3", 0.25], ["Cl", "12i", 0.0171, 0.3823, 0.6364]], "relaxed_in": "r²SCAN+rVV10", "starting_structure": "a calculated one from the Alexandria database"}, "values": {"refractive_index_at_long_wavelengths": 1.67, "electronic_permittivity": 2.8, "refractive_index_at_589_nm": 1.7, "refractive_index_at_589_nm_by_polarisation": {"across c": 1.71, "along c": 1.68}, "birefringence_at_long_wavelengths": 0.022, "birefringence_at_589_nm": 0.025, "abbe_number": 39, "onset_of_direct_absorption_at_1_per_μm_eV": 5.8, "onset_above_band_gap_eV": 0.07, "onset_of_direct_absorption_at_10_per_μm_eV": 6.09, "direct_absorption_at_589_nm_per_μm": 0, "efficiency_of_an_ideal_solar_cell_0.5_μm_thick_by_direct_absorption_percent": 0.0}, "ground_state": {"method": "r²SCAN+rVV10", "program": "dft", "energy_above_hull_meV_per_atom": 87, "magnetic_order": "none"}, "notes_on_the_results": {"notes": ["Every transition is moved up by 0.86 eV, which makes the least direct gap 5.73 eV, as in HSE06. That is also its band gap.", "The transition across r²SCAN+rVV10's least direct gap, at Γ, is weak: its Kane energy 2|p|²/m is 0.29 eV, as a mean over polarisations (0.43 across c and 0.00 along c). That is summed over the 2 transitions within about 0.03 eV of the lowest. The first transition at that point whose mean Kane energy is 1 eV or more lies 0.38 eV higher.", "Some polarisation reaches 1 per μm at 5.78 eV, and at 6.00 eV all of them do, a spread of 0.23 eV. By axis, it is first reached at 5.78 eV across c and 6.00 eV along c.", "Up to 13 eV, the mean ε₂, smoothed by 0.1 eV, has peaks of 1.9 at 6.6 eV, 3.6 at 7.7 eV and 4.9 at 9.2 eV."]}, "run_times": {"this_property": ["HSE06 single point with band energies (18 atoms, 12 k-points, bands at 3 k-points): 26 s on 16 vCPUs (Intel Xeon).", "r²SCAN+rVV10 single point with independent-particle optics (18 atoms, 32 k-points, 208 bands, k·p interpolation between the k-points): 2.8 min on 4 vCPUs (Intel Xeon).", "r²SCAN+rVV10 single point with independent-particle optics (18 atoms, 32 k-points, 1 k-point for the optics, 79 empty bands): 62 s on 4 vCPUs (Intel Xeon).", "Together these used 22 vCPU-minutes."]}}